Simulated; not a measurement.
{"material": "amorphous SiO₂/largely crystalline HfO₂ with an oxide layer of 50% Ba and 50% Dy", "family": "dipole layers between amorphous silica and largely crystalline hafnia", "design": {"dopant": "Dy", "codopant": "Ba", "share": 50}, "added_cations_1e14_per_cm2": {"Ba": 3.63, "Dy": 3.63}, "method": "Learned potentials made this structure. NEP89 quenched the two films, and PET-MAD relaxed them, and then, with every mass set to 25 u, melted the middle of the stack at 5000 K, held it at 3200 K for 4.5 ps, cooled it to 1400 K in 9 ps and then to 100 K, and relaxed it. r²SCAN in our DFT code at 500 eV (PAW, Γ point, dipole correction) then relaxed it for up to 12 steps, towards 0.12 eV/Å. Atoms tagged 0 stayed where the potentials put them, and those tagged 2 moved as one body. The undoped stacks' and crystalline oxides' values were calculated beforehand in our DFT code, with the same PAW files. A threshold shift is the vacuum step of a blank, which is the same stack with a layer of HfO₂, less this stack's. The learned potential is poor for open 4f shells, so it melted Y in place of Dy, and only the DFT relaxation tells the two apart. There Dy is trivalent, with its 4f electrons held in the core, so their levels are left out of the gap.", "check_against_measurements": "This method missed its check: for six elements, differences between mean shifts were 0.32 V off, where 0.25 was allowed and predicting no change gives 0.44. That supports a large change's direction, and not its size. The other quantities are unchecked. No measured shift was compared for Ba. Measured with Dy alone, in other stacks: about −0.25 V from a 1 nm cap, of which an unknown share reached the interface (Van Elshocht et al., Journal of Vacuum Science and Technology B 27, 209, 2009).", "limits": "There is no silicon channel, gate metal or fixed charge, and the layer was put at the interface by hand. The potentials have no explicit long-range electrostatics. PET-MAD's energies favour large dipoles more than r²SCAN's do, so it probably exaggerates differences between layers. The slab's free faces can set its gap. The melt's height is fixed by an assumed volume for each oxide, which the added thickness mostly repeats.", "note": "This is one small glass. Its step scatters from glass to glass by 0.6 to 1.2 V, depending on the layer, so only the mean of many is a prediction. A state's shares are as our DFT code divides it among the atoms, and another division would give other shares.", "caution": "Some of these results are doubtful; see the notes after them.", "zero_of_the_shifts": "The blank only adds HfO₂ to HfO₂, which should shift nothing, yet its vacuum step lies 0.26 ± 0.05 V from that of the stack with no layer, for an unknown cause. So the zero of these shifts is unsure by about that much, and those from the blank were mostly more negative than the measured ones.", "threshold_shift_of_all_cells_V": {"mean": -0.98, "standard_error": 0.08, "cells": 128, "mean_from_the_stack_with_no_layer": -0.715}, "r2SCAN": {"vacuum_step_hafnia_less_silica_eV": 0.213, "slab_gap_eV": 3.719, "highest_filled_state_shares": {"O": 0.94, "Si": 0.02, "Hf": 0.02, "Dy": 0.0, "Ba": 0.02}, "lowest_empty_state_shares": {"O": 0.71, "Si": 0.24, "Hf": 0.0, "Dy": 0.01, "Ba": 0.03}, "threshold_shift_V": -1.675, "largest_force_left_eV_per_angstrom": 0.087, "dopants": {"Ba": {"effective_coordination_number": 4.82, "oxygen_bond_angstrom": 2.681, "share_of_its_oxygens_on_Si": 0.8, "share_of_its_oxygens_on_Hf": 0.3}, "Dy": {"effective_coordination_number": 5.3, "oxygen_bond_angstrom": 2.255, "share_of_its_oxygens_on_Si": 0.57, "share_of_its_oxygens_on_Hf": 0.48}}, "Si_O_Si_bridges": 40, "oxygens_on_one_Si": 16, "O_O_bonds": 0}, "structure_from_the_learned_potentials": {"cell_angstrom": [10.5, 10.5, 30.0], "elements": "O Si O O O O O O O O O O O Si Si Si O O Si Si O O O O Si Si O Si Si O Si O Si O O O O Si O Si Si O O O Si O O O O O Si O O O O O O O Si O Si O Si O O Si Si Si Si O O O Hf O O Hf Hf O O O O O O O O O O O O Hf O O O Hf O Hf O O O O O O Hf O Hf O O Hf Hf Hf O O Hf O O O Hf Hf O O O O Hf O Hf Hf O Hf O Hf O Hf O O Hf Hf O O O Hf O O O Hf Dy Dy Dy O O O Ba O Dy O Ba O O Ba Ba O O O", "tags": "011001110001000011001101111100011001001110000010100101100001111000110011111211222221112122211112112122211122112122221122112121221122211222111212111111111111111111", "positions_angstrom": [[9.02, 7.674, 6.289], [6.922, 7.205, 15.924], [3.367, 4.346, 10.59], [6.569, 7.898, 8.899], [5.704, 0.952, 7.941], [4.119, 2.221, 11.99], [7.146, 5.503, 13.554], [6.346, 0.872, 12.098], [7.184, 9.766, 6.351], [5.627, 4.313, 5.723], [6.888, 3.154, 7.608], [1.638, 3.003, 12.113], [9.786, 10.264, 6.249], [10.114, 6.482, 6.627], [3.222, 9.884, 6.569], [6.782, 3.162, 5.98], [8.105, 7.655, 14.895], [3.235, 7.062, 10.969], [4.653, 4.762, 6.989], [9.652, 3.538, 6.264], [5.558, 6.05, 10.532], [2.021, 9.428, 10.067], [3.261, 10.345, 8.121], [5.75, 2.513, 9.986], [5.895, 4.554, 13.337], [2.058, 7.756, 10.032], [2.56, 1.722, 9.973], [3.852, 7.497, 15.583], [9.175, 4.836, 8.886], [6.327, 1.685, 5.489], [5.993, 0.391, 6.417], [7.532, 9.708, 10.672], [2.864, 2.864, 11.123], [0.166, 2.249, 6.122], [3.303, 5.57, 6.564], [9.864, 6.171, 12.756], [5.41, 5.811, 7.955], [2.508, 6.942, 6.981], [7.014, 8.191, 17.157], [5.707, 2.236, 11.568], [7.935, 8.572, 9.617], [2.224, 7.022, 8.574], [3.272, 8.268, 6.489], [9.987, 6.098, 8.219], [8.67, 9.215, 6.78], [1.891, 0.118, 5.948], [8.259, 9.908, 13.221], [4.352, 3.371, 7.825], [7.25, 5.65, 16.283], [10.084, 5.055, 5.817], [0.534, 0.724, 6.651], [9.793, 4.878, 10.434], [1.067, 7.062, 6.27], [10.109, 1.811, 16.863], [8.911, 1.416, 11.518], [8.748, 9.251, 8.401], [8.274, 3.358, 5.408], [9.363, 3.619, 7.847], [5.638, 2.512, 8.414], [9.431, 3.427, 14.645], [7.892, 0.25, 11.931], [4.573, 5.406, 12.713], [9.869, 6.421, 11.175], [4.597, 10.316, 5.849], [0.81, 0.624, 8.281], [6.348, 6.304, 9.154], [0.026, 2.475, 15.467], [4.1, 5.69, 11.188], [2.168, 0.381, 9.171], [7.698, 5.417, 9.15], [8.638, 7.411, 10.589], [0.688, 7.261, 10.732], [0.142, 7.429, 18.135], [3.783, 8.152, 17.042], [7.214, 8.86, 20.933], [1.942, 0.866, 24.16], [1.754, 10.099, 20.385], [0.219, 6.259, 20.255], [3.692, 7.265, 24.591], [3.691, 10.072, 24.532], [7.19, 10.074, 24.54], [7.193, 2.015, 24.59], [3.692, 4.823, 24.537], [7.518, 0.733, 19.982], [7.058, 3.67, 20.971], [5.437, 6.497, 18.822], [8.932, 4.869, 22.584], [3.618, 6.354, 20.606], [8.941, 7.59, 22.776], [8.941, 0.868, 24.162], [5.44, 10.117, 22.578], [10.478, 0.767, 20.207], [0.004, 8.592, 16.572], [5.611, 10.228, 20.471], [0.201, 8.895, 21.051], [1.942, 6.117, 24.164], [9.006, 8.891, 18.836], [5.475, 7.367, 15.155], [8.931, 10.118, 22.578], [6.846, 2.319, 17.255], [7.19, 4.825, 24.545], [5.441, 4.869, 22.583], [5.443, 0.868, 24.164], [5.471, 3.909, 18.921], [5.419, 5.223, 20.474], [3.681, 9.275, 20.811], [3.692, 2.013, 24.59], [0.193, 3.454, 23.064], [2.067, 4.952, 16.897], [1.877, 5.214, 20.424], [1.94, 4.865, 22.582], [0.409, 1.402, 14.274], [3.694, 8.703, 23.061], [1.943, 2.338, 22.772], [5.442, 7.59, 22.778], [1.939, 10.114, 22.577], [3.719, 7.8, 18.988], [9.003, 5.098, 20.351], [0.19, 10.072, 24.53], [0.193, 7.265, 24.59], [3.68, 3.29, 17.056], [5.103, 1.44, 19.627], [0.192, 8.702, 23.06], [8.808, 3.54, 19.04], [7.192, 3.458, 23.067], [9.036, 9.946, 20.493], [7.193, 7.266, 24.592], [3.693, 3.454, 23.064], [0.237, 3.767, 20.92], [7.031, 2.52, 19.22], [0.194, 2.014, 24.589], [8.941, 6.119, 24.167], [5.444, 2.34, 22.778], [7.228, 6.184, 20.65], [7.209, 7.604, 19.111], [5.443, 6.118, 24.168], [8.942, 2.342, 22.776], [0.191, 4.823, 24.535], [5.48, 9.002, 19.014], [3.645, 2.706, 19.041], [3.641, 3.734, 20.832], [1.942, 7.588, 22.774], [2.158, 6.339, 18.428], [7.192, 8.707, 23.064], [0.216, 2.44, 18.963], [9.068, 5.628, 14.887], [5.772, 4.077, 16.682], [6.436, 3.505, 12.197], [8.824, 6.378, 18.654], [1.854, 3.902, 18.776], [8.441, 10.217, 16.408], [1.767, 8.745, 18.97], [10.072, 2.773, 12.604], [0.276, 5.856, 16.57], [3.257, 2.107, 14.659], [1.339, 3.423, 15.692], [5.323, 3.681, 14.557], [6.546, 7.912, 12.796], [0.665, 8.814, 14.217], [2.325, 1.234, 19.272], [3.377, 5.913, 15.766], [3.091, 8.328, 14.45]]}, "structure_after_r2SCAN": {"cell_angstrom": [10.5, 10.5, 30.0], "elements": "O Si O O O O O O O O O O O Si Si Si O O Si Si O O O O Si Si O Si Si O Si O Si O O O O Si O Si Si O O O Si O O O O O Si O O O O O O O Si O Si O Si O O Si Si Si Si O O O Hf O O Hf Hf O O O O O O O O O O O O Hf O O O Hf O Hf O O O O O O Hf O Hf O O Hf Hf Hf O O Hf O O O Hf Hf O O O O Hf O Hf Hf O Hf O Hf O Hf O O Hf Hf O O O Hf O O O Hf Dy Dy Dy O O O Ba O Dy O Ba O O Ba Ba O O O", "tags": "011001110001000011001101111100011001001110000010100101100001111000110011111211222221112122211112112122211122112122221122112121221122211222111212111111111111111111", "positions_angstrom": [[9.02, 7.674, 6.289], [6.505, 7.878, 15.812], [3.257, 4.404, 10.448], [6.569, 7.898, 8.899], [5.704, 0.952, 7.941], [3.992, 2.366, 11.98], [6.779, 5.863, 13.484], [6.264, 0.995, 12.05], [7.184, 9.766, 6.351], [5.627, 4.313, 5.723], [6.888, 3.154, 7.608], [1.46, 3.145, 11.985], [9.786, 10.264, 6.249], [10.114, 6.482, 6.627], [3.222, 9.884, 6.569], [6.782, 3.162, 5.98], [7.691, 8.136, 14.729], [3.203, 7.146, 10.911], [4.653, 4.762, 6.989], [9.652, 3.538, 6.264], [5.498, 6.052, 10.5], [1.964, 9.442, 10.036], [3.261, 10.345, 8.121], [5.719, 2.6, 9.99], [5.649, 4.764, 13.324], [1.992, 7.783, 10.017], [2.539, 1.732, 9.958], [3.412, 8.14, 15.473], [9.175, 4.836, 8.886], [6.327, 1.685, 5.489], [5.993, 0.391, 6.417], [7.478, 9.906, 10.527], [2.738, 2.948, 11.069], [0.166, 2.249, 6.122], [3.303, 5.57, 6.564], [9.655, 6.125, 12.709], [5.41, 5.811, 7.955], [2.508, 6.942, 6.981], [6.54, 8.941, 16.986], [5.589, 2.377, 11.591], [7.886, 8.653, 9.616], [2.224, 7.022, 8.574], [3.272, 8.268, 6.489], [9.987, 6.098, 8.219], [8.67, 9.215, 6.78], [1.891, 0.118, 5.948], [8.327, 10.111, 12.974], [4.352, 3.371, 7.825], [6.745, 6.327, 16.236], [10.084, 5.055, 5.817], [0.534, 0.724, 6.651], [9.755, 4.914, 10.435], [1.067, 7.062, 6.27], [9.643, 2.625, 16.832], [8.737, 1.794, 11.413], [8.748, 9.251, 8.401], [8.274, 3.358, 5.408], [9.363, 3.619, 7.847], [5.638, 2.512, 8.414], [8.889, 3.88, 14.484], [7.851, 0.501, 11.768], [4.296, 5.465, 12.63], [9.776, 6.491, 11.167], [4.597, 10.316, 5.849], [0.81, 0.624, 8.281], [6.348, 6.304, 9.154], [-0.429, 3.162, 15.386], [3.992, 5.732, 11.081], [2.168, 0.381, 9.171], [7.698, 5.417, 9.15], [8.576, 7.51, 10.596], [0.624, 7.258, 10.698], [-0.471, 8.28, 18.071], [3.252, 8.968, 16.845], [6.555, 9.794, 20.851], [1.297, 1.84, 24.08], [1.122, 10.986, 20.302], [-0.396, 7.189, 20.151], [3.046, 8.239, 24.511], [3.046, 11.046, 24.452], [6.545, 11.048, 24.46], [6.548, 2.99, 24.51], [3.046, 5.797, 24.457], [6.908, 1.6, 19.753], [6.429, 4.63, 20.886], [4.818, 7.405, 18.724], [8.286, 5.844, 22.504], [2.988, 7.308, 20.486], [8.295, 8.565, 22.696], [8.296, 1.843, 24.082], [4.795, 11.092, 22.498], [9.841, 1.658, 20.103], [-0.666, 9.516, 16.606], [4.97, 11.113, 20.367], [-0.435, 9.812, 20.963], [1.297, 7.091, 24.084], [8.354, 9.75, 18.807], [5.048, 8.064, 15.026], [8.285, 11.092, 22.498], [6.234, 3.196, 17.223], [6.544, 5.799, 24.465], [4.795, 5.843, 22.503], [4.798, 1.842, 24.084], [4.818, 4.826, 18.834], [4.787, 6.153, 20.388], [3.07, 10.194, 20.699], [3.046, 2.987, 24.51], [-0.453, 4.428, 22.984], [1.511, 5.764, 16.825], [1.265, 6.156, 20.35], [1.294, 5.839, 22.502], [0.119, 2.06, 14.294], [3.048, 9.677, 22.981], [1.297, 3.313, 22.692], [4.796, 8.564, 22.698], [1.294, 11.088, 22.497], [3.112, 8.706, 18.831], [8.368, 6.009, 20.268], [-0.456, 11.047, 24.45], [-0.453, 8.239, 24.51], [3.032, 4.023, 17.0], [4.494, 2.384, 19.649], [-0.453, 9.676, 22.98], [8.189, 4.436, 18.977], [6.546, 4.433, 22.987], [8.394, 10.857, 20.435], [6.548, 8.241, 24.512], [3.047, 4.428, 22.984], [-0.389, 4.713, 20.833], [6.395, 3.438, 19.162], [-0.452, 2.988, 24.509], [8.295, 7.093, 24.087], [4.799, 3.315, 22.698], [6.6, 7.127, 20.552], [6.593, 8.499, 19.009], [4.797, 7.092, 24.088], [8.296, 3.316, 22.696], [-0.455, 5.797, 24.455], [4.88, 9.937, 18.842], [3.021, 3.591, 19.009], [2.999, 4.686, 20.765], [1.296, 8.562, 22.694], [1.562, 7.234, 18.287], [6.546, 9.682, 22.984], [-0.392, 3.364, 18.929], [8.603, 6.077, 14.875], [5.087, 4.93, 16.598], [6.272, 3.646, 12.281], [8.206, 7.237, 18.56], [1.255, 4.818, 18.694], [7.784, 11.205, 16.65], [1.173, 9.639, 18.868], [9.813, 3.311, 12.481], [-0.262, 6.716, 16.445], [2.754, 2.725, 14.693], [0.755, 4.29, 15.534], [5.025, 4.021, 14.595], [6.206, 8.28, 12.661], [0.076, 9.461, 14.306], [1.701, 2.14, 19.248], [3.1, 6.538, 15.857], [2.554, 8.728, 14.278]]}, "notes_on_the_results": {"known_limit": "Where our DFT code holds a lanthanide's 4f shell in the core, it uses pslibrary's PAW files with an added f projector. That projector was set by agreement with VASP, so a repeat in VASP isn't wholly independent. "}, "run_times": ["melt and quench of 2 cells with the learned potential PET-MAD, 64 runs (162 atoms): 2,044 to 5,319 s each on 4 vCPUs (AMD EPYC, Intel Xeon).", "r²SCAN relaxation in our DFT code, 128 runs (162 atoms): 120 to 1,355 s each on 16 vCPUs (AMD EPYC, Intel Xeon).", "HSE06 single point in our DFT code, 4 runs (162 atoms): 487 to 841 s each on 16 vCPUs (AMD EPYC)."]}